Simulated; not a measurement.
{"formula": "Fr2AcAgCl6", "space_group": "Fm-3m", "property": "spin–orbit splittings at the band edges", "method": {"name": "r²SCAN with spin–orbit coupling", "program": "dft", "known_error": "In our tests on 11 semiconductors with no atom heavier than tellurium, r²SCAN's split-off energies were typically 5% under the measured ones (in Carrier and Wei, arXiv:cond-mat/0403409), while its gaps are usually too narrow, and its spin splittings have had only one test against measurement (Sakano et al., arXiv:1205.3005)."}, "notes": ["The bands, and so the gap, were made self-consistent with spin–orbit coupling, with no atom moved.", "The crystal has an inversion, which with time reversal keeps every level twofold, so no band's spins are split.", "The remaining notes are on the crystal's structure and ground state.", "Nearly all the compounds of Fr from which the hull is built are copies of like elements' compounds, so a missing competing phase is likelier than usual.", "r²SCAN+rVV10 puts Cu's and Ag's filled d levels too high, so such a compound's gap is typically 1 to 2 eV too narrow, and can close."], "values": {"r²SCAN_gap_without_the_coupling_eV": 3.86, "r²SCAN_gap_with_the_coupling_eV": 3.77, "valence_top_at": "L", "conduction_bottom_at": "Γ", "valence_spin_splitting_meV": 0, "valence_spin_splitting_coefficient_α_eV_Å": 0, "conduction_spin_splitting_meV": 0, "conduction_spin_splitting_coefficient_α_eV_Å": 0}, "structure": {"cell": {"a": 11.074}, "sites": [["Fr", "8c", 0.25, 0.25, 0.25], ["Ag", "4a", 0, 0, 0], ["Ac", "4b", 0.5, 0.5, 0.5], ["Cl", "24e", 0.2435, 0, 0]], "relaxed_in": "r²SCAN+rVV10", "starting_structure": "a guess, made by putting other elements into another crystal's structure, with its cell estimated from like compounds, by learned potentials and a fit to DFT's volumes"}, "ground_state": {"method": "r²SCAN+rVV10", "program": "dft", "energy_above_hull_meV_per_atom": 40, "magnetic_order": "none"}, "notes_on_the_results": {"notes": ["Without the coupling, neither edge is a threefold level that lies clear of the other bands, so no split-off energy is given."]}, "run_times": {"this_property": ["r²SCAN single point, 2 runs (10 atoms): 11 s (3×3×3 k-mesh) and 13 s (5×5×5 k-mesh) on 4 vCPUs (Intel Xeon).", "r²SCAN single point with band energies, 3 runs (10 atoms, 3×3×3 k-mesh): from 12 s (bands at 5 k-points) to 19 s (bands at 21 k-points) on 4 vCPUs (Intel Xeon), summing to 43 s.", "r²SCAN+SOC single point with band energies (10 atoms, 3×3×3 k-mesh, with a search for the band edges over many further k-points): 89 s on 16 vCPUs (Intel Xeon).", "Together these used 28 vCPU-minutes."]}}